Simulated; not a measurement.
{"formula": "LiCoC4O4", "space_group": "P-43m", "property": "effective masses", "method": {"name": "r²SCAN without spin–orbit coupling or phonons, as the bare bands' conductivity masses, averaged over each edge's carriers at 300 K", "program": "The DFT code and BoltzTraP2 26.3.1"}, "notes": ["The distance to the next band is the least at one k-point, among the states within 0.1 eV of the edge.", "The remaining notes are on the crystal's structure and ground state.", "The gap in r²SCAN is typically 20 to 30% too narrow, by our tests."], "caution": "Some of these results are doubtful; see the notes after them.", "values": {"electron_mass_mₑ": 4.6, "electron_density_of_states_mass_mₑ": 15, "effective_density_of_conduction_states_at_300_K_per_cm3": 1.4e+21, "conduction_bottom_at": "X", "distance_to_the_next_conduction_band_eV": 0.0, "hole_mass_mₑ": 14, "hole_density_of_states_mass_mₑ": 44, "effective_density_of_valence_states_at_300_K_per_cm3": 7.2e+21, "valence_top_at": "X", "distance_to_the_next_valence_band_eV": 0.0}, "structure": {"cell": {"a": 5.56}, "sites": [["Li", "1a", 0, 0, 0], ["Co", "1b", 0.5, 0.5, 0.5], ["C", "4e", 0.3202, 0.3202, 0.3202], ["O", "4e", 0.1994, 0.1994, 0.1994]], "relaxed_in": "r²SCAN", "starting_structure": "a calculated one from the Materials Project"}, "ground_state": {"method": "r²SCAN", "program": "dft", "energy_above_hull_meV_per_atom": 338, "magnetic_order": "none"}, "notes_on_the_results": {"notes": ["Two bands meet at the conduction bottom, to within 5 meV.", "Two bands meet at the valence top, to within 5 meV."], "on_the_method": {"known_error": "We have no test on bands as narrow as its electrons' and holes', whose masses depend strongly on the functional, and whose real carriers often hop as small polarons."}}, "run_times": {"this_property": ["r²SCAN single point with band energies, 3 runs (10 atoms, 54 k-points): from 4 s (bands at 1 k-point) to 10 s (bands at 130 k-points) on 4 vCPUs (AMD EPYC), summing to 21 s.", "r²SCAN single point with band energies, 2 runs (10 atoms, 54 k-points, bands at 320 k-points): 10 to 11 s each on 16 vCPUs (AMD EPYC).", "BoltzTraP2, band interpolation and Boltzmann transport (10 atoms, 10 bands, 126 irreducible k-points): 8 s on 4 vCPUs (AMD EPYC).", "Together these used 7.5 vCPU-minutes."]}}